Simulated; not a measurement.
{"formula": "SrMgF4", "space_group": "Cmc2_1", "property": "point defect", "of": {"defect": "Al on Mg's site"}, "method": {"name": "r²SCAN supercell at one k-point, searched from several starting structures in PBEsol, corrected for its size, and set against HSE06's band edges", "program": "VASP 6.6.1, with our DFT code for the band edges and the permittivity, and pydefect 0.10.1 for the correction", "known_error": "Twenty donors' levels were 0.15 eV from measured ones on average, but the seven deeper than 0.1 eV were 0.4 off and the worst 1.4; formation energies were 0.5 eV off for Schottky and Frenkel pairs, nearly all in halides, and a like calculation of neutral oxygen vacancies was 0.8 eV off."}, "notes": ["Charges from +1 to −1 were calculated, in a supercell of 72 atoms whose images lie 10.9 Å apart. There, at one mean-value k-point, away from Γ, VASP relaxed twelve defect structures with PBEsol, and then, with r²SCAN, the best at each charge that the defect held. A relaxation stops, often at its first step in the second functional, once it is predicted to gain under 4 meV more in the first or 8 meV in the second, and that gain is counted. One that runs out of steps may have up to 50 meV left. The size correction (after Kumagai and Oba) uses a static permittivity of 6.8 to 16.4 by axis.", "The remaining notes are on the crystal's structure and ground state.", "The gap of a halide in r²SCAN is typically 25 to 35% too narrow, by our tests."], "caution": "Some of these results are doubtful; see the notes after them.", "values": {"host_band_gap_eV": 9.12, "stable_charges": null, "transition_levels": [{"charges": "+1/0", "above_valence_band_eV": null, "below_conduction_band_eV": null}, {"charges": "0/-1", "above_valence_band_eV": null, "below_conduction_band_eV": null}], "formation_energy_with_fermi_level_at_valence_band_top_eV": {"+1": -6.75, "0": null, "-1": 10.21}, "formation_energy_with_fermi_level_in_mid_gap_eV": -2.19, "growth_for_these_energies": {"favours_the_defect": "most", "chemical_potentials_from_elements_at_0_K_eV": {"Al": 0.0, "Mg": -1.06}, "in_equilibrium_with": ["the phases into which the crystal would decompose, in its place", "elemental Al", "solid MgF₂ from the Materials Project", "solid SrF₂ from the Materials Project", "solid SrAlF₅ from the Materials Project"]}, "unpaired_electrons": {"+1": 0, "0": 1, "-1": 0}}, "structure": {"cell": {"a": 3.942, "b": 14.403, "c": 5.61}, "sites": [["Sr", "4a", 0, 0.1578, 0], ["Mg", "4a", 0, 0.4156, 0.0532], ["F", "4a", 0, 0.0844, 0.5743], ["F", "4a", 0, 0.2984, 0.2457], ["F", "4a", 0, 0.3384, 0.7684], ["F", "4a", 0, 0.4659, 0.3888]], "relaxed_in": "r²SCAN", "starting_structure": "a measured one from the Crystallography Open Database"}, "ground_state": {"method": "r²SCAN", "program": "our DFT code", "energy_above_hull_meV_per_atom": 18, "magnetic_order": "none"}, "notes_on_the_results": {"notes": ["Aligned by the mean electrostatic potential, HSE06's valence-band top lies 1.08 eV below r²SCAN's, and its conduction-band bottom 0.30 eV above r²SCAN's, whose gap is 7.75 eV with the supercell's settings. Unless it is said below, a deep level stays put while those edges move, so its depth changes by that edge's shift.", "The charges' crossing (+1/−1) lies 8.48 eV above the valence-band top.", "At a charge of +1, it has 6 F at 1.78 to 1.85 Å, where Mg had 6 F at 1.94 to 2.02 Å. At a charge of −1, it has 5 F at 1.86 to 2.02 Å, where Mg had 6 F at 1.94 to 2.02 Å (of which 1 F is now 3.56 Å away), and lies 0.3 Å off the site, and one F atom has moved 1.7 Å away from the defect's site. At a charge of 0 the defect has the localised electron. 40% of its orbital is on one Al, with 46% in all on five F nearby. The Al's 6 bonds to F, of 1.78 to 1.85 Å, lengthen by between 0.02 and 1.03 Å. The Al moves 0.20 Å relative to those neighbours.", "These energies put the crystal 18 meV per atom above its competing phases of other formulas, which is within the functional's error, so it is taken as level with them, which narrows the chemical potentials' range or fixes them.", "The following capture's numbers are only for information, and aren't settled, since the energy of one of its two charges isn't. At a charge of 0 the defect can capture a hole from the valence-band top, which frees 8.26 eV. The atoms then move, by 7.5 amu^½ Å in mass-weighted distance, and give 3.69 eV to phonons, so the emission peaks at 4.56 eV. Of that relaxation, 0.76 eV is the correction for the cell's size, mostly for the ions' polarisation beyond it. The motion and its forces are only those within the cell. By the forces that set off that motion, the phonons' mean energy is 41 meV, and so the Huang–Rhys factor is 90. That makes the band 0.92 eV wide at half its height in the cold, and 1.13 eV at 300 K. The two states' parabolas cross 1.4 eV up, which is the classical barrier to capture without light. Any error in HSE06's gap passes into these energies.", "At a charge of 0 the electron is loosely trapped. In our tests such ones came out up to 1.1 eV deeper than in HSE06, so that charge's energy and levels aren't settled.", "These numbers aren't settled, and are only for information. The charges that came out stable are +1, 0 and −1. With the Fermi level at the valence-band top, the formation energy came out at 1.51 eV at a charge of 0. A localised carrier's energy is from an orbital of the distorted cell without it, and moves with its band edge from r²SCAN to HSE06. Counted from the valence-band top, the runs put the level (+1/0) at 8.26 eV and the level (0/−1) at 8.70 eV.", "F₂ is taken as no richer than at 1000 K and 1 bar, and all else is at 0 K. With the Fermi level less than 6.75 eV above the valence-band top its energy is below zero, so it would form until it had pushed the Fermi level back.", "Only the nearest neighbours are listed, so longer bonds may be left out. HSE06 often makes so wide a gap too narrow, by a few tenths of an eV or, in the widest, by over 2 eV, so levels may lie further from one edge or both than is given, and one just inside the true gap may be missed. The edges' error also passes into the formation energies of charged states, and of those with a shallow or localised carrier.", "Another form of this crystal is 2 meV per atom lower, so this one may be unstable to a distortion that this supercell can't hold."]}, "run_times": {"this_property": ["Our DFT code, r²SCAN single point (12 atoms, 60 k-points): 10 s on 4 vCPUs (AMD EPYC).", "Our DFT code, HSE06 single point with band energies (12 atoms, 36 k-points, bands at 3 k-points): 34 s on 16 vCPUs (AMD EPYC).", "Our DFT code, r²SCAN single point with band energies (12 atoms, 144 k-points, bands at 4 k-points): 12 s on 4 vCPUs (AMD EPYC).", "Our DFT code, r²SCAN DFPT Γ-point phonons, permittivity and Born charges with their ground state (12 atoms, 60 k-points, further k-points of its own for the field's response): 22 s on 16 vCPUs (AMD EPYC).", "pydefect, finite-size charge corrections, 14 runs: 2 to 3 s each on 4 vCPUs, summing to 31 s.", "Its runs, timed or not, include those on the perfect crystal, and any on an element, but not those behind its hull of competing phases."]}}